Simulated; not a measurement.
{"formula": "Ca2In8Al", "space_group": "P4/mmm", "property": "electric field gradients and quadrupole couplings", "method": {"name": "r²SCAN", "program": "dft", "known_error": "In our tests on 74 crystals, 83 quadrupole couplings of various elements lay typically 10% from the measured ones, and within 25% four times in five, though small ones can be far off."}, "notes": ["The gradients are for atoms at rest. Vzz is the tensor's principal value of largest size. A coupling is the size of eQVzz/h, for the isotope's tabulated quadrupole moment Q (Stone, IAEA, INDC(NDS)-0833, 2021). A site's number counts its element's sites in the structure's order.", "Spin–orbit coupling is left out, which can move the gradients at and beside In. In our tests it moved some heavy elements' by next to nothing, and Bi's in Bi₂Se₃ by over half."], "caution": "Some of these results are doubtful; see the notes after them.", "values": {"sites": {"Ca": {"Vzz_1e21_V_per_m2": null}, "In1": {"Vzz_1e21_V_per_m2": 7.54, "asymmetry": 0.3, "isotope": "115In", "quadrupole_coupling_size_MHz": 141, "highest_NQR_line_MHz": 23.3}, "In2": {"Vzz_1e21_V_per_m2": 7.53, "asymmetry": 0.0, "isotope": "115In", "quadrupole_coupling_size_MHz": 141, "highest_NQR_line_MHz": 23.4}, "In3": {"Vzz_1e21_V_per_m2": 9.01, "asymmetry": 0.22, "isotope": "115In", "quadrupole_coupling_size_MHz": 168, "highest_NQR_line_MHz": 27.9}, "Al": {"Vzz_1e21_V_per_m2": 0.02}}}, "structure": {"cell": {"a": 4.815, "c": 12.203}, "sites": [["Ca", "2g", 0, 0, 0.3118], ["In", "2e", 0, 0.5, 0.5], ["In", "2h", 0.5, 0.5, 0.3091], ["In", "4i", 0, 0.5, 0.13], ["Al", "1a", 0, 0, 0]], "relaxed_in": "r²SCAN", "starting_structure": "a calculated one from the Alexandria database"}, "ground_state": {"method": "r²SCAN", "program": "dft", "energy_above_hull_meV_per_atom": 50, "magnetic_order": "none"}, "notes_on_the_results": {"notes": ["In 10²¹ V/m², Vzz comes out as +0.16 (asymmetry 0.00) at Ca. That isn't given as a value, since it changes much with the k-points.", "At Al, a coarser mesh of k-points changes the gradient by 178%.", "By Löwdin's projections, Al's p orbital along the axis of Vzz holds 0.72 electrons, and the two across it 0.71 each on average. These counts move charge from anions to cations, so they compare only between sites with like neighbours, and to about 0.03 electron. In our tests an imbalance of under 0.2 electron followed the gradient poorly.", "At In1, In2 and In3, a coarser mesh of k-points may change the gradient by up to a quarter, or by 0.04 × 10²¹ V/m² where it is small.", "At Al the asymmetry comes out as 0.00, with Vzz along c, and 27Al's coupling and highest NQR line as 0.061 and 0.018 MHz. Only Vzz is given as a value, and it shows only that the gradient is near zero, since in a metal so small a one may be mostly the k-mesh's noise."]}, "run_times": {"this_property": ["r²SCAN single point with electric field gradients (11 atoms, 726 k-points): 11 s on 16 vCPUs (AMD EPYC).", "r²SCAN single point with electric field gradients (11 atoms, 300 k-points): 19 s on 4 vCPUs (AMD EPYC).", "r²SCAN single point (11 atoms, 294 k-points): 30 s on 4 vCPUs (AMD EPYC).", "Together these used 6.2 vCPU-minutes."]}}